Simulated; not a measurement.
{"formula": "YbFeO3", "space_group": "Pnma", "property": "electronic permittivity and Born charges", "method": {"name": "HSE06 perturbation theory, with the ions held, on the structure from r²SCAN+U (U = 2.5 eV on Fe), in its magnetic order and averaged over that order's domains", "program": "dft", "known_error": "In our tests of HSE06 on 15 magnetic insulators, beside four in which it gave no value or didn't finish, the electronic permittivity was typically 6% from the measured one, and no crystal's mean error was much over 10%, except in two compounds of Eu, whose values were 20 and 51% too high."}, "notes": ["The indices and the reflectance, at normal incidence, hold well below the gap and above the vibrations, and the polarisability is by Clausius and Mossotti's relation. A single permittivity is a mean over directions, and the single index and the reflectance follow from the mean electronic permittivity. The principal indices are listed lowest first, and the birefringence is their spread.", "Tensors have x along a and y in the plane of a and b, and a Born tensor is that of the atom at its site's listed position, with a row for each direction of the field. An element's sites are numbered in the structure's order.", "The structure's stability wasn't tested in HSE06.", "The values leave out spin–orbit coupling.", "The remaining notes are on the crystal's structure and ground state.", "A real form can lie above another if it is made at high pressure or temperature. DFT can also misrank two forms, as r²SCAN puts rutile above anatase, and hcp Co above bcc.", "r²SCAN binds trivalent Yb too weakly, by about 0.6 eV for each Yb atom beyond its usual error, and divalent YbCl₂ by 0.4, in our tests against measurement. It also puts Yb's filled 4f levels too high, which narrows the gap of a compound of divalent Yb or closes it.", "Beside the open 4f shell of trivalent Ce, Eu or Yb, the gap in r²SCAN+U usually opens at the 4f levels, and was 4 to 8 times too narrow in our tests on five oxides.", "r²SCAN+U can choose the wrong magnetic order, or give one to a crystal that really has none."], "caution": "Some of these results are doubtful; see the notes after them.", "structure": {"cell": {"a": 5.561, "b": 7.58, "c": 5.237}, "sites": [["Yb", "4c", 0.0703, 0.25, 0.4783], ["Fe", "4a", 0, 0, 0], ["O", "4c", 0.4537, 0.25, 0.6215], ["O", "8d", 0.1947, 0.5624, 0.691]], "relaxed_in": "r²SCAN+U (U = 2.5 eV on Fe)", "starting_structure": "a measured one from the Crystallography Open Database"}, "values": {"electronic_permittivity": 5.04, "refractive_index": 2.25, "principal_refractive_indices": [2.225, 2.24, 2.27], "birefringence": 0.045, "reflectance_below_the_gap": 0.147, "electronic_polarisability_Å3_per_formula_unit": 7.56, "electronic_permittivity_tensor": [[5.15, 0, 0], [0, 4.95, 0], [0, 0, 5.02]], "born_charges_e": [{"site": "Yb", "mean": 3.79, "tensor": [[3.91, 0, 0.18], [0, 3.61, 0], [0.22, 0, 3.85]]}, {"site": "Fe", "mean": 4.01, "tensor": [[4.12, -0.11, -0.04], [-0.16, 3.97, -0.14], [0.27, 0.3, 3.95]]}, {"site": "O1", "mean": -2.61, "tensor": [[-2.11, 0, -0.43], [0, -3.19, 0], [-0.3, 0, -2.53]]}, {"site": "O2", "mean": -2.59, "tensor": [[-2.96, 0.18, 0.47], [0.17, -2.19, -0.04], [0.46, -0.07, -2.64]]}]}, "measured": ["Measured: size of the birefringence 0.042 (orthorhombic perovskite, at 633 nm)."], "ground_state": {"method": "r²SCAN+U", "program": "dft", "energy_above_hull_meV_per_atom": 16, "magnetic_order": "antiferromagnetic", "kind_of_order_is_decided_in_this_method": false}, "notes_on_the_results": {"notes": ["Where the gap without exact exchange is narrow or closed, as it is here, HSE06's electronic permittivity can be far off.", "The remaining notes are on the crystal's structure and ground state.", "The crystal lies 16 meV per atom above another structure of this formula, one built by analogy in space group P6_3cm.", "The magnetic order is undecided, since the lowest states are too close to rank with confidence.", "The gap depends on the order: in r²SCAN+U and on the same k-points, another state, with a net moment of 1.0 μB per formula unit, has a gap that is 0.07 eV narrower.", "In its magnetic order, a distortion shifts atoms by up to 0.03 Å, which is averaged out in the structure that is given."]}, "run_times": {"this_property": ["HSE06 single point (20 atoms, 36 k-points, spin-polarised): 39 min on 16 vCPUs (Intel Xeon).", "HSE06 DFPT permittivity and Born charges with their ground state (20 atoms, 36 k-points, spin-polarised): 74 min on 32 vCPUs (Intel Xeon).", "Together these used 50 vCPU-hours."]}}